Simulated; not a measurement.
{"formula": "Sn4As3", "space_group": "R-3m", "property": "the phonon spectrum, its stability, and the vibrational entropy and zero-point energy", "method": {"name": "harmonic phonons, starting from the crystal as relaxed in r²SCAN+rVV10", "program": "dft", "settings": {"functional": "PBEsol"}, "run_in": "PBEsol", "as_run": ["The crystal was first relaxed again in that method, from 24.93 to 24.66 Å³ per atom."], "by_quantity": ["standard entropy: PBEsol, harmonic, at 298 K, on the crystal relaxed again in that", "heat capacity: PBEsol, harmonic, at constant volume, at 298 K, on the crystal relaxed again in that", "highest phonon at Γ without LO–TO splitting: PBEsol, harmonic, on the crystal relaxed again in that"], "in_general": "Force constants come from frozen waves, after relaxing the crystal again if the functional is another, and the LO–TO splitting from Born charges. Anharmonicity is left out, so a structure that heat keeps stable can have imaginary modes. Soft modes depend strongly on the cell, and therefore on the functional. Nine in ten simple crystals' entropies lie within 6% of measured ones (76 tests; CRC Handbook; Robie and Hemingway, 1995). The DFT code gives the forces and Born charges. Our own scripts find the force constants and frequencies at the calculated wavevectors. phonopy interpolates between them, and the scripts sum over its modes."}, "notes": ["Dispersion: every mode's frequency in cm⁻¹ along three lines from Γ, in the reciprocal axes of the conventional cell, up to the wave that doubles the primitive cell. A point with * is interpolated. On a superlattice under 10 Å across, a low mode with * can be off by half or more, as one was in HfVGe."], "values": {"has_no_imaginary_phonon_by_PBEsol": true, "lowest_optical_phonon_at_Γ_(negative_if_imaginary)_by_PBEsol_in_cm⁻¹": 54, "highest_phonon_at_Γ_without_the_LO_shift_by_PBEsol_in_cm⁻¹": 165, "lowest_phonon_among_the_waves_that_double_the_cell_(negative_if_imaginary)_by_PBEsol_in_cm⁻¹": 27, "most_imaginary_phonon_(negative_or_0_if_there_is_none)_by_PBEsol_in_cm⁻¹": 0, "top_of_the_phonon_spectrum_by_PBEsol_in_cm⁻¹": 165, "mean_phonon_frequency_by_PBEsol_in_cm⁻¹": 107, "ratio_of_the_lowest_phonon_gap's_upper_edge_to_its_lower_(1_if_there_is_no_gap)_by_PBEsol": 1, "zero-point_energy_by_PBEsol_in_meV_per_atom": 19.9, "vibrational_entropy_at_298_K_by_PBEsol_in_J/(K·mol_of_atoms)": 43.6, "harmonic_heat_capacity_at_298_K_by_PBEsol_in_J/(K·mol_of_atoms)": 24.3}, "structure": {"cell": {"a": 4.092, "c": 36.103}, "sites": [["Sn", "6c", 0, 0, 0.1357], ["Sn", "6c", 0, 0, 0.289], ["As", "3a", 0, 0, 0], ["As", "6c", 0, 0, 0.4297]], "relaxed_in": "r²SCAN+rVV10", "starting_structure": "a calculated one from the Materials Project"}, "notes_on_the_results": {"notes": ["Harmonic phonons with PBEsol, by frozen waves at 4 distinct wavevectors, interpolated by phonopy from a superlattice that is at least 8 Å across. The crystal was first relaxed again in that method, from 24.93 to 24.66 Å³ per atom. The electrons are smeared by 0.15 eV, which weakens any anomaly that comes from the Fermi surface.", "Structure in PBEsol: {\"group\": \"R-3m\", \"cell\": {\"a\": 4.083, \"c\": 35.861}, \"sites\": [[\"Sn\", \"6c\", 0, 0, 0.1359], [\"Sn\", \"6c\", 0, 0, 0.2887], [\"As\", \"3a\", 0, 0, 0], [\"As\", \"6c\", 0, 0, 0.4292]]} Neighbours: Sn1 has 3 As at 2.76 Å and 3 Sn at 3.23 Å. Sn2 has 6 As (3 at 2.85 and 3 at 2.99 Å) [SnAs₆ octahedron]. As1 has 6 Sn at 2.85 Å. As2 has 6 Sn (3 at 2.76 and 3 at 2.99 Å).", "Stability: no mode is imaginary at the wavevectors that were calculated, and the interpolation finds none between them, though it can miss a weak instability to a uniform strain.", "At Γ the optical modes are at 54 (×2), 57 (×2), 81, 83, 89 (×2), 115, 115 (×2), 134, 142 (×2), 153 (×2), 155 and 165 cm⁻¹. No mode elsewhere is higher.", "On the zone's boundary, where a wave doubles the cell, the lowest mode at each point is 27 cm⁻¹ at q = (0, 0, 3/2), 41 cm⁻¹ at q = (1/2, 0, 1/2) and 47 cm⁻¹ at q = (0, 1/2, 1). The softest has 78% of its kinetic energy on Sn and 22% on As, and moves the atoms mostly perpendicular to c. Sn moves furthest. Here q is in the reciprocal axes of the conventional cell.", "The spectrum has no gap wider than 6 cm⁻¹.", "The mean frequency is 107 cm⁻¹. By element it is 92 for Sn and 128 for As. At 298 K the root-mean-square displacement along one axis, averaged over all directions, is 0.104 Å for Sn and 0.098 Å for As. On a superlattice under 10 Å across they may be off by 5% or more, since it has few of the long waves on which they rest.", "The zero-point energy is 19.9 meV per atom, and the vibrational free energy, with it, is −56 meV per atom at 298 K, −222 at 600 K and −503 at 1000 K. At 298 K the entropy is 43.6 and the heat capacity at constant volume 24.3 J/(K·mol of atoms), which is 98% of 3R. These leave out anharmonicity, thermal expansion and the electrons' part.", "Along (ζ, 0, 0), ζ = 0: 0 (×3), 54 (×2), 57 (×2), 81, 83, 89 (×2), 115, 115 (×2), 134, 142 (×2), 153 (×2), 155, 165; ζ = 3/8*: 47, 48, 64, 67, 68, 71, 78, 81, 86, 88, 100, 123, 136, 139, 147, 150, 152, 152, 154, 159, 162; ζ = 3/4*: 49, 50, 61, 62, 66, 67, 75, 77, 82, 89, 95, 114, 132, 134, 140, 147, 150, 152, 154, 156, 158; ζ = 9/8*: 36, 38, 45, 47, 54, 66, 68, 70, 83, 84, 99, 120, 124, 127, 135, 145, 146, 150, 152, 156, 161; ζ = 3/2: 47, 53, 54, 60, 62, 77, 79, 84, 90, 94, 103, 129, 132, 136, 150, 150, 153, 154, 155, 159, 162.", "Along (ζ, ζ, 0), ζ = 0: as above; ζ = 1/6*: 56, 61, 63, 64, 67, 68, 72, 76, 86, 90, 95, 106, 132, 138, 141, 149, 150, 151, 152, 156, 160; ζ = 1/4*: 62, 65, 68, 70, 71, 74, 78, 82, 85, 93, 94, 112, 136, 145, 147, 150, 152, 155, 159, 159, 161; ζ = 1/3*: 68, 69, 70, 72, 73, 75, 75, 88, 88, 94, 95, 106, 136, 145, 147, 151, 152, 158, 158, 162, 163; ζ = 1/2: 47, 53, 54, 60, 62, 77, 79, 84, 90, 94, 103, 129, 132, 136, 150, 150, 153, 154, 155, 159, 162.", "Along (0, 0, ζ), ζ = 0: as above; ζ = 3/8*: 8 (×2), 13, 51 (×2), 60 (×2), 74, 89 (×2), 89, 116 (×2), 118, 134, 142 (×2), 152 (×2), 155, 165; ζ = 3/4*: 16 (×2), 25, 46 (×2), 64 (×2), 66, 88 (×2), 96, 117 (×2), 124, 135, 143 (×2), 151 (×2), 156, 164; ζ = 9/8*: 23 (×2), 36, 41 (×2), 57, 67 (×2), 87 (×2), 102, 118 (×2), 129, 137, 144 (×2), 150 (×2), 156, 164; ζ = 3/2: 27 (×2), 38 (×2), 43, 50, 68 (×2), 87 (×2), 104, 119 (×2), 131, 139, 144 (×2), 150 (×2), 155, 164."]}, "run_times": {"this_calculation": ["PBEsol single point, 3 runs (7 atoms): from 15 s (64 k-points) to 61 s (784 k-points) on 4 vCPUs (Intel Xeon), summing to 1.8 min.", "PBEsol single point, 28 runs: from 14 s (7 atoms, 784 k-points) to 3.0 min (14 atoms, 392 k-points) on 16 vCPUs, summing to 25 min.", "PBEsol relaxation (7 atoms, 256 k-points, 6 steps): 30 s on 4 vCPUs (Intel Xeon).", "PBEsol relaxation (7 atoms, 675 k-points, 4 steps): 7 s on 16 vCPUs (AMD EPYC).", "phonopy, phonon spectrum and thermal properties from given force constants (7 atoms): 2 s on 4 vCPUs (AMD EPYC).", "phonopy, phonon dispersion from given force constants (7 atoms): 2 s on 4 vCPUs (AMD EPYC).", "Together these used 6.8 vCPU-hours."]}}